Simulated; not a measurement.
{"material": "amorphous SiO₂/largely crystalline HfO₂ with an oxide layer of 75% Ga and 25% Ge", "family": "dipole layers between amorphous silica and largely crystalline hafnia", "design": {"dopant": "Ge", "codopant": "Ga", "share": 75}, "added_cations_1e14_per_cm2": {"Ga": 5.44, "Ge": 1.81}, "method": "Learned potentials made this structure. NEP89 quenched the two films, and PET-MAD relaxed them, and then, with every mass set to 25 u, melted the middle of the stack at 5000 K, held it at 3200 K for 4.5 ps, cooled it to 1400 K in 9 ps and then to 100 K, and relaxed it. r²SCAN at 500 eV (PAW, Γ point, dipole correction) then relaxed it for up to 12 steps, towards 0.12 eV/Å. Atoms tagged 0 stayed where the potentials put them, and those tagged 2 moved as one body. The undoped stacks' and crystalline oxides' values were calculated beforehand in the DFT code, with the same PAW files. A threshold shift is the vacuum step of a blank, which is the same stack with a layer of HfO₂, less this stack's.", "check_against_measurements": "This method missed its check: for six elements, differences between mean shifts were 0.32 V off, where 0.25 was allowed and predicting no change gives 0.44. That supports a large change's direction, and not its size. The other quantities are unchecked. No measured shift was compared for Ga. No measured shift was compared for Ge.", "limits": "There is no silicon channel, gate metal or fixed charge, and the layer was put at the interface by hand. The potentials have no explicit long-range electrostatics. PET-MAD's energies favour large dipoles more than r²SCAN's do, so it probably exaggerates differences between layers. The slab's free faces can set its gap. The melt's height is fixed by an assumed volume for each oxide, which the added thickness mostly repeats.", "note": "This is one small glass. Its step scatters from glass to glass by 0.6 to 1.2 V, depending on the layer, so only the mean of many is a prediction. A state's shares are as the DFT code divides it among the atoms, and another division would give other shares.", "zero_of_the_shifts": "The blank only adds HfO₂ to HfO₂, which should shift nothing, yet its vacuum step lies 0.26 ± 0.05 V from that of the stack with no layer, for an unknown cause. So the zero of these shifts is unsure by about that much, and those from the blank were mostly more negative than the measured ones.", "threshold_shift_of_all_cells_V": {"mean": 0.175, "standard_error": 0.072, "cells": 128, "mean_from_the_stack_with_no_layer": 0.44}, "r2SCAN": {"vacuum_step_hafnia_less_silica_eV": -2.749, "slab_gap_eV": 3.381, "highest_filled_state_shares": {"O": 0.95, "Si": 0.03, "Hf": 0.0, "Ga": 0.02, "Ge": 0.0}, "lowest_empty_state_shares": {"O": 0.4, "Si": 0.0, "Hf": 0.6, "Ga": 0.0, "Ge": 0.0}, "threshold_shift_V": 1.126, "largest_force_left_eV_per_angstrom": 0.096, "dopants": {"Ga": {"effective_coordination_number": 3.94, "oxygen_bond_angstrom": 1.86, "share_of_its_oxygens_on_Si": 0.38, "share_of_its_oxygens_on_Hf": 0.52}, "Ge": {"effective_coordination_number": 3.86, "oxygen_bond_angstrom": 1.761, "share_of_its_oxygens_on_Si": 0.12, "share_of_its_oxygens_on_Hf": 0.75}}, "Si_O_Si_bridges": 43, "oxygens_on_one_Si": 10, "O_O_bonds": 0}, "structure_from_the_learned_potentials": {"cell_angstrom": [10.5, 10.5, 28.0], "elements": "O Si O Si O O O Si Si Si Si O O O O O O O Si O O O O O O O O Si Si O O O Si Si Si Si O O O O O Si O Si Si O O Si O O O Si Si Si O O Si O O O O O O O O O O Si Si O O Si O O O O Hf O Hf O Hf O O O O O O O Hf O O O O Hf O Hf Hf Hf Hf Hf O O O O O O O O Hf Hf O O O O O O O O Hf Hf O O Hf O Hf O O Hf O Hf O Hf O O Hf O Hf O Hf Hf O Hf O O O Ga O Ga O O Ga O O O O O Ge Ga O Ge O O Ga Ga O", "tags": "111000110111011110001100110111010010110011110001111000000001000001000001122112111111121221121221221122221211112111222112122222222112112122121122111111111111111111111", "positions_angstrom": [[8.106, 4.059, 11.657], [4.17, 3.688, 12.799], [6.739, 2.667, 9.757], [8.991, 2.382, 6.221], [5.299, 9.043, 7.12], [9.316, 6.219, 5.135], [4.18, 9.683, 14.837], [8.908, 1.014, 11.434], [4.609, 7.704, 7.703], [1.799, 4.857, 11.15], [6.926, 2.948, 11.355], [2.994, 1.542, 10.557], [9.418, 9.768, 7.483], [9.981, 2.086, 12.016], [6.939, 5.645, 9.546], [1.444, 6.383, 10.716], [4.306, 5.199, 9.41], [3.86, 3.095, 8.009], [1.38, 1.75, 6.58], [6.755, 5.609, 5.128], [4.681, 3.921, 14.284], [4.94, 7.618, 9.292], [10.026, 8.776, 5.134], [5.055, 3.831, 5.869], [5.449, 3.369, 11.88], [8.77, 1.046, 9.788], [8.08, 2.36, 7.575], [3.056, 1.136, 12.114], [9.423, 4.757, 12.317], [9.453, 6.361, 11.901], [10.437, 7.407, 7.333], [7.44, 1.528, 11.982], [5.292, 5.45, 5.801], [2.692, 6.386, 6.152], [2.522, 0.674, 9.264], [8.342, 5.941, 8.761], [5.447, 6.275, 11.584], [9.728, 5.648, 9.521], [0.071, 2.704, 6.494], [8.96, 0.892, 5.517], [2.074, 4.09, 9.747], [4.684, 9.446, 13.289], [0.494, 4.336, 11.956], [10.364, 6.744, 10.592], [9.948, 10.167, 5.984], [8.339, 5.241, 7.32], [8.464, 3.611, 5.302], [7.538, 1.559, 8.866], [0.876, 8.147, 12.5], [1.596, 10.019, 9.888], [3.978, 6.572, 14.59], [4.161, 2.634, 6.486], [5.199, 0.071, 7.635], [8.218, 5.172, 5.701], [0.951, 0.298, 5.982], [2.693, 2.35, 5.815], [10.4, 7.28, 5.702], [2.547, 5.174, 7.245], [3.906, 0.121, 8.614], [10.26, 8.225, 9.861], [8.208, 7.57, 8.602], [5.4, 6.366, 7.168], [3.919, 6.022, 5.118], [6.625, 0.3, 8.343], [1.715, 1.569, 8.144], [4.408, 0.354, 12.494], [4.995, 1.237, 6.509], [9.597, 8.398, 8.333], [3.162, 4.442, 8.573], [3.12, 7.67, 7.046], [1.366, 6.71, 5.3], [5.457, 6.202, 9.984], [7.681, 7.697, 18.358], [1.868, 9.87, 22.878], [1.869, 6.373, 22.882], [0.575, 2.891, 14.926], [3.914, 4.646, 18.705], [1.866, 2.87, 22.878], [9.505, 9.984, 15.904], [10.422, 6.306, 18.992], [1.577, 2.679, 16.885], [5.248, 6.337, 19.146], [3.714, 8.418, 12.512], [7.658, 4.935, 17.992], [5.865, 1.177, 17.345], [4.273, 4.623, 20.869], [3.224, 10.085, 18.154], [9.523, 4.628, 20.867], [3.019, 8.121, 22.454], [2.733, 1.382, 16.106], [5.559, 9.916, 19.251], [9.526, 8.12, 20.869], [5.203, 4.68, 17.016], [3.015, 1.121, 22.451], [6.794, 1.123, 21.065], [2.744, 9.853, 16.07], [0.433, 9.871, 21.349], [5.684, 6.372, 21.353], [3.917, 8.081, 18.663], [9.702, 1.111, 18.79], [9.52, 1.127, 20.866], [1.548, 4.623, 21.064], [9.559, 9.875, 22.817], [9.557, 2.875, 22.818], [8.481, 10.166, 18.055], [9.561, 6.372, 22.824], [0.178, 1.112, 17.063], [2.547, 4.672, 16.678], [4.361, 1.155, 18.727], [9.423, 4.455, 18.749], [6.798, 4.624, 21.063], [2.992, 2.751, 18.469], [0.3, 2.928, 19.142], [0.197, 9.877, 19.325], [4.269, 1.122, 20.868], [7.12, 6.372, 22.881], [4.31, 9.873, 22.826], [0.925, 6.604, 15.06], [6.766, 3.063, 17.414], [8.265, 1.123, 22.45], [2.717, 6.277, 18.768], [4.31, 6.37, 22.822], [8.269, 8.122, 22.452], [1.553, 8.122, 21.062], [3.016, 4.62, 22.452], [7.117, 2.874, 22.879], [6.8, 8.121, 21.064], [5.68, 2.874, 21.352], [7.119, 9.871, 22.879], [6.499, 6.52, 17.319], [1.019, 9.446, 15.099], [5.681, 9.871, 21.353], [8.278, 2.595, 18.655], [5.329, 8.275, 17.284], [0.43, 2.873, 21.349], [9.232, 4.74, 13.936], [8.267, 4.623, 22.452], [1.544, 1.122, 21.062], [1.245, 6.53, 17.041], [0.432, 6.373, 21.353], [5.466, 3.024, 19.184], [9.463, 8.279, 18.775], [4.275, 8.128, 20.871], [4.307, 2.872, 22.821], [6.997, 6.745, 15.48], [7.288, 8.289, 14.581], [9.52, 0.781, 14.541], [6.595, 9.781, 17.558], [3.165, 4.934, 12.162], [9.211, 8.42, 14.495], [4.171, 6.712, 12.793], [3.038, 2.548, 12.887], [8.061, 3.089, 15.891], [10.328, 4.469, 16.852], [10.37, 8.119, 17.059], [2.633, 7.956, 16.983], [0.405, 7.994, 14.139], [3.998, 5.046, 15.492], [9.474, 10.068, 11.817], [9.555, 3.77, 15.32], [7.459, 9.625, 15.898], [6.215, 8.933, 13.302], [0.714, 9.649, 11.441], [0.307, 1.545, 13.53], [1.651, 0.459, 12.677]]}, "structure_after_r2SCAN": {"cell_angstrom": [10.5, 10.5, 28.0], "elements": "O Si O Si O O O Si Si Si Si O O O O O O O Si O O O O O O O O Si Si O O O Si Si Si Si O O O O O Si O Si Si O O Si O O O Si Si Si O O Si O O O O O O O O O O Si Si O O Si O O O O Hf O Hf O Hf O O O O O O O Hf O O O O Hf O Hf Hf Hf Hf Hf O O O O O O O O Hf Hf O O O O O O O O Hf Hf O O Hf O Hf O O Hf O Hf O Hf O O Hf O Hf O Hf Hf O Hf O O O Ga O Ga O O Ga O O O O O Ge Ga O Ge O O Ga Ga O", "tags": "111000110111011110001100110111010010110011110001111000000001000001000001122112111111121221121221221122221211112111222112122222222112112122121122111111111111111111111", "positions_angstrom": [[8.11, 4.112, 11.608], [4.167, 3.726, 12.739], [6.736, 2.664, 9.745], [8.991, 2.382, 6.221], [5.299, 9.043, 7.12], [9.316, 6.219, 5.135], [4.048, 9.895, 14.743], [8.927, 1.06, 11.392], [4.609, 7.704, 7.703], [1.81, 4.897, 11.116], [6.94, 2.987, 11.326], [2.982, 1.613, 10.487], [9.418, 9.768, 7.483], [10.049, 2.139, 11.853], [6.938, 5.634, 9.536], [1.458, 6.415, 10.673], [4.303, 5.198, 9.418], [3.86, 3.095, 8.009], [1.38, 1.75, 6.58], [6.755, 5.609, 5.128], [4.663, 3.926, 14.238], [4.937, 7.622, 9.29], [10.026, 8.776, 5.134], [5.055, 3.831, 5.869], [5.459, 3.399, 11.846], [8.755, 1.029, 9.763], [8.08, 2.36, 7.575], [3.056, 1.186, 12.024], [9.428, 4.81, 12.258], [9.456, 6.417, 11.883], [10.437, 7.407, 7.333], [7.488, 1.597, 11.986], [5.292, 5.45, 5.801], [2.692, 6.386, 6.152], [2.531, 0.689, 9.232], [8.342, 5.941, 8.761], [5.467, 6.312, 11.558], [9.732, 5.67, 9.529], [0.071, 2.704, 6.494], [8.96, 0.892, 5.517], [2.062, 4.101, 9.734], [4.598, 9.53, 13.222], [0.509, 4.394, 11.944], [10.379, 6.782, 10.577], [9.948, 10.167, 5.984], [8.339, 5.241, 7.32], [8.464, 3.611, 5.302], [7.53, 1.557, 8.849], [0.873, 8.197, 12.381], [1.621, 10.026, 9.846], [4.054, 6.671, 14.519], [4.161, 2.634, 6.486], [5.199, 0.071, 7.635], [8.218, 5.172, 5.701], [0.951, 0.298, 5.982], [2.693, 2.35, 5.815], [10.4, 7.28, 5.702], [2.547, 5.174, 7.245], [3.906, 0.121, 8.614], [10.258, 8.263, 9.856], [8.208, 7.57, 8.602], [5.4, 6.366, 7.168], [3.919, 6.022, 5.118], [6.625, 0.3, 8.343], [1.715, 1.569, 8.144], [4.413, 0.407, 12.369], [4.995, 1.237, 6.509], [9.597, 8.398, 8.333], [3.162, 4.442, 8.573], [3.12, 7.67, 7.046], [1.366, 6.71, 5.3], [5.464, 6.206, 9.956], [7.706, 7.92, 18.109], [1.904, 10.073, 22.65], [1.905, 6.575, 22.654], [0.748, 2.972, 14.835], [3.968, 4.865, 18.542], [1.902, 3.073, 22.65], [9.491, 10.2, 15.699], [10.449, 6.5, 18.784], [1.619, 2.897, 16.952], [5.317, 6.536, 18.96], [3.619, 8.483, 12.488], [7.694, 5.137, 17.779], [5.888, 1.37, 17.116], [4.309, 4.826, 20.641], [3.177, 10.16, 18.16], [9.559, 4.831, 20.639], [3.055, 8.324, 22.226], [3.017, 1.565, 16.487], [5.598, 10.132, 19.009], [9.562, 8.323, 20.641], [5.258, 4.855, 16.849], [3.051, 1.324, 22.223], [6.83, 1.326, 20.837], [2.659, 10.054, 16.023], [0.469, 10.073, 21.121], [5.72, 6.575, 21.125], [3.969, 8.267, 18.478], [9.703, 1.294, 18.57], [9.556, 1.33, 20.638], [1.584, 4.826, 20.836], [9.595, 10.077, 22.589], [9.593, 3.078, 22.59], [8.504, 10.381, 17.805], [9.597, 6.575, 22.596], [0.288, 1.238, 16.894], [2.592, 4.816, 16.6], [4.28, 1.363, 18.395], [9.424, 4.646, 18.534], [6.834, 4.827, 20.835], [2.976, 3.047, 18.537], [0.355, 3.097, 18.881], [0.197, 10.077, 19.109], [4.305, 1.325, 20.64], [7.156, 6.575, 22.653], [4.346, 10.076, 22.598], [0.953, 6.758, 14.934], [6.787, 3.232, 17.252], [8.301, 1.326, 22.222], [2.76, 6.497, 18.606], [4.346, 6.573, 22.594], [8.305, 8.324, 22.224], [1.589, 8.325, 20.834], [3.052, 4.823, 22.224], [7.153, 3.077, 22.651], [6.836, 8.324, 20.836], [5.716, 3.076, 21.124], [7.155, 10.074, 22.651], [6.533, 6.709, 17.088], [1.003, 9.646, 14.942], [5.717, 10.074, 21.125], [8.298, 2.81, 18.538], [5.347, 8.445, 17.054], [0.466, 3.076, 21.121], [9.254, 4.757, 13.875], [8.303, 4.826, 22.224], [1.58, 1.324, 20.834], [1.289, 6.725, 16.896], [0.468, 6.576, 21.125], [5.497, 3.2, 18.967], [9.486, 8.47, 18.557], [4.311, 8.331, 20.643], [4.343, 3.075, 22.593], [7.104, 6.862, 15.277], [7.322, 8.42, 14.402], [9.512, 1.065, 14.405], [6.598, 9.968, 17.337], [3.172, 4.973, 12.127], [9.234, 8.597, 14.348], [4.201, 6.808, 12.722], [3.033, 2.58, 12.831], [8.178, 3.127, 15.83], [10.395, 4.57, 16.7], [10.435, 8.312, 16.882], [2.669, 8.15, 16.783], [0.42, 8.139, 14.019], [4.022, 5.132, 15.371], [9.471, 10.119, 11.824], [9.669, 3.756, 15.198], [7.456, 9.796, 15.677], [6.108, 8.977, 13.227], [0.683, 9.697, 11.342], [0.394, 1.68, 13.381], [1.666, 0.501, 12.592]]}, "run_times": ["melt and quench of 2 cells with the learned potential PET-MAD, 64 runs (165 atoms): 2,608 to 5,691 s each on 4 vCPUs (AMD EPYC, Intel Xeon).", "r²SCAN relaxation, 128 runs (165 atoms): 103 to 816 s each on 16 vCPUs (AMD EPYC, Intel Xeon).", "HSE06 single point, 4 runs (165 atoms): 396 to 759 s each on 16 vCPUs (AMD EPYC)."]}